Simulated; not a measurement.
{"formula": "MgZr2TiN", "space_group": "P4/mmm", "property": "plasma frequency and Fermi velocity", "method": {"name": "r²SCAN", "program": "The DFT code and BoltzTraP2 26.3.1", "known_error": "In our tests on 28 metals, its plasma frequencies missed the measured ones by 13% in the median and were mostly too high, most of all in the magnets Fe and FeSn, at 1.7 and 2.6 times the measured."}, "notes": ["BoltzTraP2 interpolated the bands from 126 irreducible k-points. The sums over the Fermi surface are at 300 K, without spin–orbit coupling. The plasma frequency is Drude's, unscreened. All electrons are taken to have one mean free path λ, which isn't calculated. Correlations that make electrons heavier are left out.", "These are the figures of the magnetic order that is given, and can change much with that order.", "The remaining notes are on the crystal's structure and ground state.", "r²SCAN can give a metal moments that are too large, or that the real one lacks, and can choose the wrong order."], "values": {"plasma_frequency_eV": 2.85, "rms_fermi_velocity_1e5_m_per_s": 3.26, "resistivity_times_mean_free_path_1e-16_ohm_m2": 21.3, "lowest_plasma_frequency_eV": 2.85, "highest_plasma_frequency_eV": 2.86, "resistivity_times_mean_free_path_along_best_axis_1e-16_ohm_m2": 17.5, "resistivity_times_mean_free_path_along_worst_axis_1e-16_ohm_m2": 23.9}, "structure": {"cell": {"a": 4.581, "c": 4.097}, "sites": [["Mg", "1a", 0, 0, 0], ["Zr", "2e", 0, 0.5, 0.5], ["Ti", "1c", 0.5, 0.5, 0], ["N", "1d", 0.5, 0.5, 0.5]], "relaxed_in": "r²SCAN", "starting_structure": "a calculated one from the Alexandria database"}, "ground_state": {"method": "r²SCAN", "program": "dft", "energy_above_hull_meV_per_atom": 55, "magnetic_order": "antiferromagnetic"}, "notes_on_the_results": {"notes": ["The plasma frequency is 2.86 eV in the ab plane and 2.85 along c, with a root mean square of 2.85. On their own k-mesh, these sums have 0.50 states per eV and atom at the Fermi level.", "The resistivity times λ is 23.9 × 10⁻¹⁶ Ω m² in the ab plane and 17.5 along c, with a harmonic mean of 21.3."]}, "run_times": {"this_property": ["r²SCAN single point with band energies, 3 runs (10 atoms, 512 k-points, spin-polarised): from 8 s (bands at 54 k-points) to 20 s (bands at 320 k-points) on 16 vCPUs (AMD EPYC), summing to 41 s.", "BoltzTraP2, band interpolation and Boltzmann transport, 2 runs (10 atoms, 12 bands): 4 s (54 irreducible k-points) and 4 s (126 irreducible k-points) on 4 vCPUs (AMD EPYC).", "Together these used 11 vCPU-minutes."]}}